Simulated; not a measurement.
{"formula": "CeZnN2", "space_group": "R-3m", "property": "orbital make-up of the electronic states", "method": {"name": "r²SCAN, with Löwdin's projections of the states", "program": "our DFT code", "known_error": "In our tests on 61 crystals, our DFT code and VASP agreed within 0.05 eV on a centre and 1 point on a share nine times in ten, but another choice of orbitals often changes a share by 10 to 60% of itself, and typically moves a centre by 0.1 eV, or by 0.3 for an early metal's d and 0.7 for a metal's p."}, "notes": ["Our DFT code projects the states on free atoms' orbitals, made orthogonal by Löwdin's method, and our own script averages over energy, so counts and shares are approximate.", "A shell's centre is the mean energy of the middle 80% of its filled states, over all its element's atoms, and its marks are the means around their 10% and 90% points. Its count includes its share of the bonds, so a formally empty shell has one too.", "What a shell has below the lowest energy that is counted, as in the 2s bands of N, O and F, is left out, so its count can be short.", "In our tests against measurement (in arXiv:1505.05245 and arXiv:2007.11150), r²SCAN put the d states of Zn and Cd 1.6 to 3.2 eV too high.", "Energies are from the valence-band top, and states are counted down to −12 eV, or −17 for Zn 3d. A shell may have gaps between its marks, so its centre is a mean and needn't be a level. Weight in a distant band can pull a mark far out, and the centre too.", "The shares of the highest filled and the lowest empty state are means over any states that are degenerate with them. Those within 0.3 eV can differ, since a flatter band nearby can outweigh that state.", "The rest of the states lies in shells that aren't named, such as most elements' outer s, or in no orbital, as between the atoms. Most metals' empty p shells aren't projected on, so their neighbours' counts and shares take in part of that weight.", "The d shell of Ce is wide enough to take in part of the neighbours' states, so its weight in the filled states can be too high.", "These states are calculated without spin–orbit coupling, which would split Ce 4f.", "The remaining notes are on the crystal's structure and ground state.", "The gap in r²SCAN is typically 20 to 30% too narrow, by our tests."], "structure": {"cell": {"a": 3.698, "c": 17.193}, "sites": [["Ce", "3a", 0, 0, 0], ["Zn", "3b", 0, 0, 0.5], ["N", "6c", 0, 0, 0.395]], "relaxed_in": "r²SCAN", "starting_structure": "a calculated one from the Alexandria database"}, "values": {"filled_shells": {"Ce 5d": {"electrons_per_atom": 1.6, "centre_eV": -2.26, "lower_mark_eV": -4.7, "upper_mark_eV": -0.9}, "Ce 4f": {"electrons_per_atom": 0.9, "centre_eV": -0.81, "lower_mark_eV": -2.3, "upper_mark_eV": -0.2}, "Zn 3d": {"electrons_per_atom": 9.9, "centre_eV": -6.52, "lower_mark_eV": -6.7, "upper_mark_eV": -6.1}, "N 2p": {"electrons_per_atom": 4.1, "centre_eV": -1.67, "lower_mark_eV": -3.9, "upper_mark_eV": -0.4}}, "shares_within_0.3_eV_of_the_valence_band_top_percent": {"N 2p": 68, "Ce 4f": 21, "Ce 5d": 3, "Zn 3d": 3, "the rest": 5}, "shares_within_0.3_eV_of_the_conduction_band_bottom_percent": {"Ce 4f": 94, "Ce 5d": 1, "N 2p": 1, "the rest": 4}, "shares_of_the_highest_filled_state_percent": {"N 2p": 65, "Ce 4f": 26, "Zn 3d": 3, "the rest": 5}, "shares_of_the_lowest_empty_state_percent": {"Ce 4f": 89, "the rest": 11}}, "ground_state": {"method": "r²SCAN", "program": "our DFT code", "energy_above_hull_meV_per_atom": 62, "magnetic_order": "none"}, "notes_on_the_results": {"notes": ["The remaining notes are on the crystal's structure and ground state.", "The crystal lies 62 meV per atom above another structure of this formula, one from our own calculations in space group P2_1/c."]}, "run_times": {"this_property": ["Our DFT code, r²SCAN single point with density of states (4 atoms, 8×8×8 k-mesh, 18×18×18 k-mesh for the density of states): 20 s on 4 vCPUs (Intel Xeon)."]}}